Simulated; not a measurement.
{"formula": "Al4SiC4", "space_group": "P6_3mc", "property": "self-trapping of a carrier as a small polaron", "of": {"carrier": "electron"}, "method": {"name": "r²SCAN supercell at one k-point, searched from several distortions in PBEsol, with the carrier's self-interaction avoided by taking its energy from an orbital of the distorted, neutral cell and its forces from a run with a twentieth of it", "program": "VASP 6.6.1, with our DFT code for the permittivities", "known_error": "In 34 cases in oxides and halides, of which only three were free holes, it agreed with measurement on whether a carrier traps itself."}, "notes": ["A starting distortion around a single atom was calculated for Al, and for no other element. A lower state may have been missed, since the starting structures covered three of the four sites of Al.", "Only a few of the crystal's bonds and sites were distorted, so a trap elsewhere isn't ruled out.", "The remaining notes are on the crystal's structure and ground state.", "The gap in r²SCAN is typically 20 to 30% too narrow, by our tests."], "caution": "The crystal's structure or ground state is in some doubt; see the notes after the results.", "values": {"trapping_energy_eV": 0.0}, "structure": {"cell": {"a": 3.276, "c": 21.689}, "sites": [["Al", "2a", 0, 0, 0], ["Al", "2b", "1/3", "2/3", 0.0849], ["Al", "2b", "1/3", "2/3", 0.3035], ["Al", "2b", "1/3", "2/3", 0.8956], ["Si", "2a", 0, 0, 0.1858], ["C", "2a", 0, 0, 0.1], ["C", "2a", 0, 0, 0.3488], ["C", "2b", "1/3", "2/3", 0.2132], ["C", "2b", "1/3", "2/3", 0.9836]], "relaxed_in": "r²SCAN", "starting_structure": "a measured one from the Crystallography Open Database"}, "ground_state": {"method": "r²SCAN", "program": "our DFT code", "energy_above_hull_meV_per_atom": 51, "magnetic_order": "none"}, "notes_on_the_results": {"notes": ["The supercell has 126 atoms, and its images lie 8.7 Å apart. In that cell, at one mean-value k-point, away from Γ, VASP relaxed four starting distortions with PBEsol, in which none bound the electron, and then the likeliest of them with r²SCAN. In r²SCAN, at that k-point, the undistorted cell's lowest empty orbital is 43% on C, 43% on Al and 13% on Si, counting only what lies within spheres about the atoms, which would miss much of it if it is s-like.", "No self-trapped electron was found. From the likeliest starting structure it spread too far to count as localised in both functionals, even when the forces that it exerts on the atoms were artificially increased. So the trapping energy is given as 0. A large polaron, wider than the cell, isn't ruled out.", "The remaining notes are on the crystal's structure and ground state.", "Learned potentials relaxed some other structures of this formula and put them higher, and DFT didn't calculate them, so one may still be lower."]}, "run_times": {"this_property": ["Our DFT code, r²SCAN single point (18 atoms, 98 k-points): 9 s on 4 vCPUs (Intel Xeon).", "Our DFT code, r²SCAN DFPT Γ-point phonons, permittivity and Born charges with their ground state (18 atoms, 128 k-points, further k-points of its own for the field's response): 30 s on 16 vCPUs (AMD EPYC)."]}}